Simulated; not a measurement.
{"formula": "TiCoIn5", "space_group": "P4/mmm", "property": "magnetocrystalline anisotropy and orbital moments", "method": {"name": "r²SCAN with spin–orbit coupling, in the projected form, by second variation, summed by tetrahedra", "program": "dft", "known_error": "On 20 ferromagnetic metals in our tests, given their measured structures and orders, it had the measured easy direction for 16 and the anisotropy constant within a factor of two for 10, but another order can reverse its sign. r²SCAN has no unique form for spins that can tilt. On 60 random magnets with small cells, in the DFT code but with smearing, older PAW data and coarser k-meshes, the spin–orbit part in its multicollinear form, which we trust less, differed from the projected form's by a median of 21%, and had the other sign for 6. In the projected form, second variation came within 10% of self-consistent runs for 56 of the 58 of those that had both."}, "notes": ["In the calculated order, spins are opposed in all of the Co–Ti pairs at 3.55 Å and in all of the Co–Co pairs at 4.48 Å. The real crystal's pattern can be another.", "The anisotropy is for 0 K, and includes the dipolar energy. We haven't tested the orbital moments against measurements.", "The remaining notes are on the crystal's structure and ground state.", "r²SCAN puts the magnetic metals Cr, Fe and Co too low in energy beside many of their compounds, so one that has been made can seem unstable, most of all where that element is among its competing phases."], "caution": "The crystal's structure or ground state is in some doubt; see the notes after the results.", "values": {"anisotropy_constant_MJ_per_m3": 0.15, "anisotropy_energy_meV_per_magnetic_atom": 0.065, "easy_axis": "c", "direction_is_clear_of_the_k_point_error": true, "orbital_moments_μB": {"spins along c": {"Ti": -0.044, "Co": 0.068}, "spins along a": {"Ti": -0.03, "Co": 0.08}}}, "structure": {"cell": {"a": 4.484, "c": 7.103}, "sites": [["Ti", "1a", 0, 0, 0], ["Co", "1b", 0, 0, 0.5], ["In", "1c", 0.5, 0.5, 0], ["In", "4i", 0, 0.5, 0.2939]], "relaxed_in": "r²SCAN", "starting_structure": "a calculated one from the Alexandria database"}, "ground_state": {"method": "r²SCAN", "program": "dft", "energy_above_hull_meV_per_atom": 91, "magnetic_order": "antiferromagnetic"}, "notes_on_the_results": {"notes": ["Spin–orbit coupling is added to the collinear state by second variation. In r²SCAN the spin moments within atomic spheres are Ti ±1.14, Co ±1.13 μB. The magnetic atoms are taken to be those of Ti and Co.", "The easy axis is c. Spins at right angles to it, along a, cost 0.065 meV per magnetic atom more, so K = 0.146 MJ/m³, to within about 0.028 from the k-points and how they are summed.", "In meV per magnetic atom, the energy along a less that along c is made of +0.042 from spin–orbit coupling in second variation with smearing, +0.025 from removing the smearing and −0.002 from the dipolar fields between the atoms (without a sample's shape). Half the change in each element's spin–orbit energy is Ti +0.035, Co +0.002, In −0.003. That splits what two elements cause together equally between them, and would add up to the first part if second order were exact. The shares leave out what removing the smearing adds, so they are at best a rough guide to which element causes the anisotropy.", "Orbital moments are means over a site's atoms, projected on orthogonalised (Löwdin) atomic orbitals, in second variation, and positive where parallel to the atom's spin.", "The dipolar part is summed over the spin density of the run without spin–orbit coupling. It leaves out each atom's field on itself, taking an atom to be all the points that lie nearest to it.", "In its projected form, r²SCAN sees the spin density only along the direction that is being tested, so a tilt of the spins away from that direction has no exchange field.", "The finest k-mesh has 1,728 points. The directions' energies are summed on it by tetrahedra, which have no smearing but converge more slowly with the k-mesh. The density, the spin and orbital moments and the elements' shares have a Gaussian smearing of 0.1 eV. The PAW data and the cutoff, of 561 eV, are the defaults of the DFT code.", "The remaining notes are on the crystal's structure and ground state.", "Only some starts reach its moments, and DFT often gives such a metal moments that the real one lacks, so this one's may not be real."]}, "run_times": {"this_property": ["r²SCAN single point (14 atoms, 216 k-points, spin-polarised): 32 s on 8 vCPUs (Intel Xeon).", "NumPy and SciPy, dipolar sum over the spin density: 6 s on 8 vCPUs (Intel Xeon).", "r²SCAN single point with force-theorem magnetic anisotropy, continued from the converged state (14 atoms, 216 k-points, 1,728-point k-mesh for the non-self-consistent bands, spin-polarised): 7.0 min on 8 vCPUs (Intel Xeon).", "Together these used 61 vCPU-minutes."]}}